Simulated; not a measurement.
{"formula": "Gd2Sn2O7", "space_group": "Fd-3m", "property": "surface energy and band edges", "of": {"face": "(1 1 1)", "terminations": ["half a plane of O, with O at 0.24 Å beneath it as cut", "half a plane of O, with 3 O at 1.51 Å and GdSn3 at 2.03 Å beneath it as cut"]}, "method": {"name": "r²SCAN on a slab", "program": "dft"}, "notes": ["The cut leaves half of one plane on each side, and a face that ends in a whole plane can have very different values.", "The cut breaks 14.7 Gd–O (2.27 to 2.53 Å) and 6.3 Sn–O (2.06 Å) bonds per nm², for the two new faces together.", "The slab's two sides differ, so its energy and stress are their means, and any pair of numbers is in the order of the terminations.", "The slab is bare and stoichiometric. A learned potential (PET-OMat, with Tb for Gd) chose its cut and starting positions, from which r²SCAN relaxed it, with its middle held.", "The values leave out spin–orbit coupling.", "The remaining notes are on the crystal's structure and ground state.", "The gap in r²SCAN is typically 20 to 30% too narrow, by our tests.", "r²SCAN can choose the wrong magnetic order, or give one to a crystal that really has none."], "caution": "Some of these results are doubtful; see the notes after them.", "values": {"mean_surface_energy_J_per_m2": null, "ionisation_energy_eV": null, "electron_affinity_eV": null}, "structure": {"origin_choice": 2, "cell": {"a": 10.478}, "sites": [["Gd", "16c", 0, 0, 0], ["Sn", "16d", 0.5, 0.5, 0.5], ["O", "8a", 0.125, 0.125, 0.125], ["O", "48f", 0.4144, 0.125, 0.125]], "relaxed_in": "r²SCAN", "starting_structure": "a calculated one from the Materials Project", "slab": {"atoms": 132, "thickness_A": 18.1, "surface_cell": {"a": 7.41, "b": 12.83, "gamma": 90.0}}}, "ground_state": {"method": "r²SCAN", "program": "dft", "energy_above_hull_meV_per_atom": 0, "magnetic_order": "antiferromagnetic"}, "notes_on_the_results": {"notes": ["The slab, or the cell that it's set against, may not have kept the crystal's state of spins and orbitals, since the slab has under a quarter of that cell's gap. So its figures are unreliable, and none is given as a value."], "on_the_method": {"known_error": "None applies, since it gives no value."}}, "run_times": {"this_property": ["The learned potential PET-OMat, first guess at the structure, which DFT may not use (22 atoms): 7 s on 4 vCPUs (Intel Xeon).", "The learned potential PET-OMat, screening and relaxations of candidate slabs, 4 runs: from 2.3 min (at most 96 atoms, 1 face) to 5.4 min (at most 200 atoms, 4 faces) on 16 vCPUs (AMD EPYC), summing to 15 min.", "r²SCAN single point, 7 runs (spin-polarised, cell with vacuum): from 19 min (66 atoms, 48 k-points) to 6.0 h (176 atoms, 32 k-points) on 32 vCPUs, summing to 12 h.", "r²SCAN single point, 13 runs (spin-polarised): from 42 s (22 atoms, 90 k-points) to 33 min (22 atoms, 864 k-points) on 16 vCPUs, summing to 2.6 h.", "r²SCAN single point, 2 runs (22 atoms, spin-polarised): 40 s (36 k-points) and 75 s (42 k-points) on 4 vCPUs (AMD EPYC).", "r²SCAN single point, out of memory (176 atoms, 32 k-points, spin-polarised, cell with vacuum): 15 s on 16 vCPUs (AMD EPYC).", "r²SCAN relaxation in a fixed cell, 4 runs (spin-polarised, cell with vacuum): from 25 min (66 atoms, 20 k-points, 4 steps) to 9.5 h (132 atoms, 6 k-points, 15 steps) on 16 vCPUs (AMD EPYC), summing to 11 h.", "r²SCAN relaxation in a fixed cell (110 atoms, 20 k-points, spin-polarised, cell with vacuum, 11 steps): 2.3 h on 32 vCPUs (AMD EPYC).", "r²SCAN relaxation in a fixed cell, with its SCF unconverged (132 atoms, 6 k-points, spin-polarised, cell with vacuum): 2.8 h on 16 vCPUs (AMD EPYC).", "r²SCAN relaxation in a fixed cell, out of memory (132 atoms, 6 k-points, spin-polarised, cell with vacuum): 8 s on 32 vCPUs (AMD EPYC).", "r²SCAN single point with band energies (132 atoms, 12 k-points, bands at 17 k-points, spin-polarised, cell with vacuum): 59 min on 32 vCPUs (AMD EPYC).", "r²SCAN single point with band energies, 2 runs (22 atoms, bands at 1 k-point, spin-polarised): 21 s (16 k-points) and 38 s (3×3×3 k-mesh) on 4 vCPUs (AMD EPYC).", "HSE06 single point with band energies (22 atoms, 16 k-points, bands at 1 k-point, spin-polarised): 98 s on 16 vCPUs (AMD EPYC).", "HSE06 single point, out of memory (88 atoms, 6 k-points, spin-polarised, cell with vacuum): 35 s on 32 vCPUs (AMD EPYC).", "HSE06 single point (66 atoms, 6 k-points, spin-polarised, cell with vacuum): 87 min on 32 vCPUs (AMD EPYC).", "Together these used 813 vCPU-hours.", "These runs were for 5 cuts of its faces together."]}}